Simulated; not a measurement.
{"formula": "Ag6Au5Sn", "space_group": "Immm", "property": "relaxed structure and formation energy", "method": {"name": "r²SCAN", "program": "dft", "known_error": "On alloys and other crystals with few anions or none in our tests, it missed measured formation enthalpies by 0.05 eV per atom and volumes by 1.5% on average. Its competing phases and elements may have used any of our builds. Put on one zero, their energies agreed within 0.13 meV per atom in nine of ten, but about one magnetic run in fifty ended in another state."}, "notes": ["A learned potential took the relaxation's first steps, and DFT finished it. No distortion of lower symmetry was looked for, except any that an order of spins or orbitals brings, so the crystal may be unstable against one.", "The values with spin–orbit coupling rest on a further run, with no atom moved. All the others leave it out.", "The hull is built from a list of measured and predicted phases of these elements, in the same method. Most of those were relaxed by a learned potential and then loosely by DFT, which in a few left the potential's cell as it was.", "In our tests the cohesive energies of 22 transition metals missed by 0.4 eV per atom on average, and a compound carries its elements' errors in proportion.", "The states at the Fermi level are averaged over about 0.1 eV.", "A label such as Ag1 counts that element's sites, in the structure's order.", "The formation energy is relative to fcc Ag, fcc Au and grey Sn.", "Our list of phases has no other structure of this formula, so none was compared.", "r²SCAN puts grey tin, the reference for Sn, about 0.1 eV per atom too far below white tin, the metal (against the real difference in Mehl et al., arXiv:2010.07168). So a metal's formation energy can be about 0.1 eV too high for each Sn atom, as our fit to measured intermetallics also finds, with a wide scatter. That changes its energy above the hull only where elemental Sn is a competing phase."], "values": {"formation_energy_eV_per_atom": -0.055, "energy_above_hull_meV_per_atom": 26, "cohesive_energy_eV_per_atom": 3.19, "band_gap_eV": 0.0, "states_at_fermi_level_per_eV_per_atom": 0.26, "unenhanced_sommerfeld_coefficient_mJ_per_K2_per_mol_of_atoms": 0.62, "density_g_per_cm3": 13.57, "volume_Å3_per_atom": 17.85, "magnetic_order": "none", "formation_energy_with_spin_orbit_eV_per_atom": -0.051, "band_gap_with_spin_orbit_eV": 0.0, "states_at_fermi_level_with_spin_orbit_per_eV_per_atom": 0.27, "dimensions_of_bonding": 3, "is_polar": false, "nearest_neighbours_Å": {"Ag–Ag": 2.88, "Ag–Au": 2.89, "Au–Au": 2.9, "Au–Sn": 2.91}, "neighbours": {"Ag1": "6 Au (2 at 2.89, 2 at 2.92 and 2 at 3.01 Å), 4 Ag at 2.92 Å and 2 Sn at 2.98 Å [cuboctahedron]", "Ag2": "4 Ag (2 at 2.88 and 2 at 2.92 Å), 7 Au at 2.91 to 2.97 Å and 1 Sn at 3.00 Å [cuboctahedron]", "Au1": "8 Ag (4 at 2.89 and 4 at 2.95 Å) and 4 Au at 2.91 Å [cuboctahedron]", "Au2": "4 Au (2 at 2.90 and 2 at 2.91 Å) and 8 Ag (4 at 2.91, 2 at 2.92 and 2 at 2.97 Å) [cuboctahedron]", "Au3": "2 Au at 2.90 Å, 2 Sn at 2.91 Å and 8 Ag (2 at 2.92, 4 at 2.96 and 2 at 3.01 Å) [cuboctahedron]", "Sn": "4 Au at 2.91 Å and 8 Ag (4 at 2.98 and 4 at 3.00 Å) [cuboctahedron]"}, "lowest_mixture_of_other_formulas": [{"formula": "Ag4Au3", "space_group": "Immm", "share_of_atoms": 0.7, "formation_energy_eV_per_atom": -0.074, "structure_is_from": "Alexandria"}, {"formula": "AuSn", "space_group": "P6_3/mmc", "share_of_atoms": 0.167, "formation_energy_eV_per_atom": -0.13, "structure_is_from": "the Materials Project"}, {"formula": "Ag3Au", "space_group": "Pm-3m", "share_of_atoms": 0.133, "formation_energy_eV_per_atom": -0.059, "structure_is_from": "the Materials Project"}], "energy_above_that_mixture_meV_per_atom": 26}, "structure": {"cell": {"a": 4.067, "b": 8.466, "c": 12.442}, "sites": [["Ag", "4g", 0, 0.2421, 0], ["Ag", "8l", 0, 0.2541, 0.3317], ["Au", "2b", 0, 0.5, 0.5], ["Au", "4i", 0, 0, 0.1671], ["Au", "4j", 0.5, 0, 0.3331], ["Sn", "2c", 0.5, 0.5, 0]], "relaxed_in": "r²SCAN", "before_relaxation": {"source": "a calculated one from the Alexandria database", "space_group": "Immm", "cell": {"a": 4.24, "b": 8.541, "c": 12.213}, "sites": [["Ag", "4g", 0, 0.2425, 0], ["Ag", "8l", 0, 0.2537, 0.3316], ["Au", "2b", 0, 0.5, 0.5], ["Au", "4i", 0, 0, 0.1669], ["Au", "4j", 0.5, 0, 0.3336], ["Sn", "2c", 0.5, 0.5, 0]]}}, "notes_on_the_results": {"notes": ["The relaxed crystal is itself among the listed phases, one from Alexandria.", "No lower state came from starting with parallel spins."]}, "run_times": {"relaxation_and_ground_state": ["The learned potential PET-MAD, first guess at the structure, which DFT may not use (12 atoms): 14 s on 4 vCPUs (AMD EPYC).", "r²SCAN single point, 5 runs (12 atoms): from 14 s (144 k-points, light settings) to 31 s (384 k-points) on 4 vCPUs (AMD EPYC), summing to 1.8 min.", "r²SCAN relaxation, 2 runs (12 atoms): 13 s (189 k-points, 7 steps) and 19 s (384 k-points, 5 steps) on 16 vCPUs (AMD EPYC).", "r²SCAN single point with band energies (12 atoms, 288 k-points, bands at 193 k-points): 17 s on 16 vCPUs (AMD EPYC).", "r²SCAN single point with density of states (12 atoms, 128 k-points, 1,024-point k-mesh for the density of states): 15 s on 16 vCPUs (AMD EPYC).", "r²SCAN+SOC single point with density of states (12 atoms, 128 k-points, 1,024-point k-mesh for the density of states): 49 s on 16 vCPUs (AMD EPYC).", "Together these used 38 vCPU-minutes."]}}